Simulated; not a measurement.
{"film": "amorphous In–Ga oxide (In:Ga = 1:1)", "defect": "an oxygen vacancy", "method": "Plane-wave PAW DFT in VASP 6.6.1, with the potentials In_d, Ga_d_GW, Zn, O and H, at 450 eV, in a periodic amorphous cell of about 72 metal atoms, made self-consistent at the one k-point (¼, ¼, ¼). Each run begins with a rough one in PBEsol, which in a charged cell gives a BRMIX warning, as it starts from neutral atoms. Every run is a single point at a structure that r²SCAN relaxed in our DFT code, in a cell that a learned potential had quenched. A defect's structure is a minimum from a search about one site. It needn't be the lowest there, nor its charge the stable one. The cell has one defect for about 100 O, and a uniform background cancels any charge. Its O are matched to the perfect film's by the least movement, which also names any vacant site, and a distance from the defect is from the nearest of that site and its H. r²SCAN and LAK are meta-GGAs, and HSE06 is a screened hybrid. A shift is a core electron's binding energy, as XPS sees it, less its element's mean in the perfect cell. An initial-state shift has no hole, and is that of the depth of r²SCAN's 1s level, for the metals too. A shift with the hole comes from the cost in total energy of taking an electron from one atom's O 1s, In 3d, Ga 2p or Zn 2p shell and out of the cell, while the valence electrons relax, without spin, and the atoms and the other core electrons are held. That cost less the 1s level's depth is set against its mean over eight O, or two atoms of that metal, drawn at random from the perfect cell, and the difference is added to the initial-state shift. A defect's cell is aligned with the perfect one on the levels of the half of the atoms that lie furthest from the defect. The atoms described are any hydroxyl's O, the nearest metal to any H on metal and, where electrons are trapped, the nearby metal or pair of metals whose spheres gain most s electrons in r²SCAN. Beside an H, those must also match the metals that hold the electrons in our DFT code. If that leaves no O or no metal, the most changed one is added, which is that within 4 Å whose 1s level the defect moves most, up or down. In, Ga and Zn count as bonded to O within 2.65, 2.35 and 2.5 Å, and to H within 2.45, 2.2 and 2.25, and H to O within 1.3.", "film's_making": "The film is modelled by 8 cubic, periodic and stoichiometric cells of 180 atoms, with no surface and no hydrogen of their own. A learned potential cooled each from a melt, at 10 K/ps from 1,900 to 700 K, at no pressure. r²SCAN relaxed the cells to zero pressure, though a cube keeps a shear stress of about 1 GPa, and aged them: it put a vacancy (neutral, and +2) or a proton at each O, or a hydride beside each metal atom, relaxed, undid that and relaxed again, and kept any form that was over 0.04 eV lower with no O–O or metal–metal bond. A wider search can still find lower ones. A sputtered or ALD film isn't made so, and its structure may differ.", "known_errors": "An initial-state shift can have the wrong sign beside a defect: in our first 450 or so defects, r²SCAN's hole added 0.4 to 1.0 eV at a hydroxyl, and took 0.3 to 1.0 eV from a metal with trapped electrons, 0.2 ± 0.1 from a hydride's metal and 0.1 ± 0.2 from an O beside a vacancy. Beside a charged defect that was alone, with no free carriers, the shifts would be roughly 0.2 eV higher for each positive charge and lower for each negative one, which can be 100% of them, and that isn't added. The few drawn atoms leave the zero of the shifts with a hole unsure by about 0.04 eV, or 8% of a shift of 0.5 eV. In five defects' cells, a cutoff of 600 eV or four k-points moved r²SCAN's shifts by at most 0.01 eV, or 2% of their mean size. Between gases, such shifts were within about 5% of those of PySCF with all electrons, though each metal had only two or three gases. No larger cell was tried, and no second code has repeated a film.", "lab_check": "Against hydroxyls' measured O 1s shifts in eight crystalline hydroxides and oxyhydroxides, r²SCAN's were 14% (0.16 eV) off on average, mostly too small, which passes our bar of 25%. LAK's and HSE06's were 12% off. In amorphous InGaZnO₄, ZnGa₂O₄ and ZnAl₂O₄, seven separations of O 1s from a metal's line, less the same in that metal's own oxide, were 92% (0.23 eV) off in r²SCAN, which misses that bar, though the sources themselves scatter by 0.1 to 0.3 eV. The shifts of metal–metal bonds in GaSe and InSe had the right sign and were 33% too small, but are too few for a test. No shift at a vacancy or a hydride was checked.", "series": "XPS shifts: oxygen vacancies in amorphous In–Ga oxide (In:Ga = 1:1)", "cell": {"name": "cell 1, site 163, from a later search", "atoms_with_no_defect": "In36 Ga36 O108", "side_Å": 13.14, "film's_density_g/cm³": 6.02}, "charge": "+2", "metals_about_the_vacant_site_in_the_perfect_film": "InGa2", "atoms_within_4_Å_of_the_defect_or_described_below,_by_their_numbers_in_this_cell,_xyz_in_Å": "the vacant site: 0.00 0.00 0.00; O 132: -0.26 1.43 -0.37; O 109: 0.08 -0.48 1.44; Ga 48: 1.04 1.06 0.92; Ga 53: -1.64 -0.18 0.70; In 27: -0.26 -0.08 -2.04; O 89: -2.08 -0.44 -1.12; O 94: 2.75 0.74 0.40; Ga 46: 0.77 -2.19 1.81; O 126: 0.20 -2.20 -1.99; O 99: 1.70 0.33 -2.42; O 110: -2.26 1.42 1.44; Ga 67: -1.76 2.64 0.01; O 96: -0.61 -3.09 1.07; O 165: 0.99 2.16 2.37; O 166: -2.92 -1.50 0.97; O 100: 2.51 -2.36 1.23; In 12: 3.46 -0.18 -1.41; O 88: -1.12 1.06 -3.61; In 14: -0.49 -3.81 -0.83; Ga 39: -3.51 -1.69 -0.81", "about_this_form": ["A wider search in r²SCAN has since found a lower form at this site and charge.", "The film doesn't go back once this defect is undone, so its changes include a lasting rearrangement."], "atoms": [{"line": "O 1s of atom 100", "is": "the most changed O within 4 Å", "neighbours_(and_how_many_O_each_metal_has)": "Ga at 1.84 Å (4 O), In at 2.08 Å (5 O), In at 2.14 Å (5 O)", "from_the_defect_Å": 3.66, "in_the_perfect_film": "Ga at 1.89 Å (5 O), In at 2.02 Å (6 O), In at 2.19 Å (5 O)", "moved_from_there_Å": 0.28, "initial-state_shift_in_r²SCAN_eV": 0.22, "of_which_the_change_from_the_perfect_film_eV": 0.75, "shift_with_the_hole_eV": {"r²SCAN": 0.24, "LAK": 0.27, "HSE06": 0.25}}, {"line": "In 3d of atom 14", "is": "the most changed metal within 4 Å", "neighbours": "O at 2.04, 2.10, 2.10, 2.21, 2.30 and 2.32 Å; nearest metal Ga at 2.85 Å", "from_the_defect_Å": 3.93, "in_the_perfect_film": "O at 2.07, 2.08, 2.12, 2.24, 2.32 and 2.41 Å; nearest metal Ga at 2.90 Å", "moved_from_there_Å": 0.06, "initial-state_shift_in_r²SCAN_eV": -0.12, "of_which_the_change_from_the_perfect_film_eV": -0.24, "shift_with_the_hole_eV": {"r²SCAN": -0.09, "LAK": -0.09, "HSE06": -0.08}}], "other_atoms_within_4_Å": {"columns": "the atom (and its neighbours), its distance from the defect in Å, its initial-state shift in r²SCAN, and the change in that from the perfect film, in eV", "rows": ["O 132 (InGa2, was Ga3) 1.50 0.15 -0.22", "O 109 (Ga3) 1.52 0.61 0.67", "Ga 48 (4 O) 1.75 0.06 0.04", "Ga 53 (4 O) 1.79 0.14 0.15", "In 27 (5 O) 2.06 -0.01 0.18", "O 89 (InGa2) 2.40 -0.24 0.10", "O 94 (InGa2) 2.87 0.21 0.18", "Ga 46 (4 O, was 5 O) 2.94 -0.21 0.07", "O 126 (In2Ga) 2.97 0.08 -0.01", "O 99 (In2Ga) 2.97 -0.39 0.05", "O 110 (Ga3) 3.03 0.26 -0.21", "Ga 67 (5 O) 3.17 0.15 -0.09", "O 96 (In2Ga) 3.33 -0.01 0.10", "O 165 (InGa2) 3.35 0.30 0.21", "O 166 (InGa2) 3.43 0.02 -0.39", "In 12 (5 O) 3.74 -0.14 -0.19", "O 88 (InGa2) 3.92 0.42 0.54", "Ga 39 (5 O, was 4 O) 3.98 0.36 0.20"]}, "initial-state_shifts_in_r²SCAN_of_the_cell's_107_O": {"mean_change_from_the_perfect_film_of_the_12_within_4_Å_eV": 0.15, "greatest_eV": {"here": 1.07, "at_the_same_sites_in_the_perfect_film": 0.97}, "number_over_+0.8_eV": {"here": 3, "at_the_same_sites_in_the_perfect_film": 2}}, "rough_addition_to_the_shifts_beside_the_defect_if_it_were_alone,_with_no_background_or_free_carriers,_as_a_point_charge_in_the_film's_calculated_static_permittivity_eV": 0.39, "mean_seconds_for_one_hole_on_16_vCPUs,_with_the_last_two_starting_from_r²SCAN's_orbitals": {"the start in PBEsol": 274, "r²SCAN": 446, "LAK": 588, "HSE06": 2646}, "run_times": ["r²SCAN ground state, with core levels and field gradients, in VASP, 2 runs (179 to 180 atoms): 625 to 832 s each on 16 vCPUs (AMD EPYC).", "single points with a core hole in r²SCAN, then LAK, then HSE06, in VASP, 2 runs (179 atoms): 3,892 to 4,018 s each on 16 vCPUs (AMD EPYC, Intel Xeon).", "LAK ground state, with core levels and field gradients, in VASP (179 atoms): 712 s on 16 vCPUs (AMD EPYC).", "HSE06 ground state, with core levels and field gradients, in VASP (179 atoms): 3,677 s on 16 vCPUs (AMD EPYC)."]}